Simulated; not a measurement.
{"formula": "Li2SrPbCl6", "space_group": "R3", "property": "refractive index and optical absorption", "method": {"name": "r²SCAN+rVV10 by independent particles, moved to HSE06's gap, without excitons, local fields, phonons or spin–orbit coupling", "program": "dft", "known_error": "In our tests on 54 crystals with direct gaps over 1.2 eV, it missed the refractive index measured below the gap by 3% on average, while Abbe numbers were about a quarter too high, and absorption near the edge was often only half the measured."}, "notes": ["If p, d or f levels of Pb form a band edge, spin–orbit coupling mixes them, which can shrink the spread between polarisations.", "The onsets share the error of HSE06's gap. In our tests on ten halides of Tl or Pb, HSE06 without spin–orbit coupling missed the measured gap by 0.3 eV on average, either way.", "In our tests on five halides of Tl or Pb, HSE06's gap with the coupling was 0.4 to 1.0 eV narrower than the measured one.", "Coordinates of k are in the reciprocal axes of the conventional cell.", "The remaining notes are on the crystal's structure and ground state.", "Without spin–orbit coupling, the gap in r²SCAN+rVV10 of a halide of Tl or Pb is typically about 10% too narrow.", "With spin–orbit coupling a gap in r²SCAN+rVV10 is usually too narrow, so it needn't be nearer the real one than the gap without."], "caution": "Some of these results are doubtful; see the notes after them.", "values": {"refractive_index_at_long_wavelengths": 1.85, "electronic_permittivity": 3.42, "refractive_index_at_589_nm": 1.89, "refractive_index_at_589_nm_by_polarisation": {"across c": 1.9, "along c": 1.87}, "birefringence_at_long_wavelengths": 0.032, "birefringence_at_589_nm": 0.035, "abbe_number": 30, "onset_of_direct_absorption_at_1_per_μm_eV": 4.91, "onset_above_band_gap_eV": 0.01, "onset_of_direct_absorption_at_10_per_μm_eV": 5.43, "direct_absorption_at_589_nm_per_μm": 0, "efficiency_of_an_ideal_solar_cell_0.5_μm_thick_by_direct_absorption_percent": 0.0}, "structure": {"cell": {"a": 6.879, "c": 17.308}, "sites": [["Li", "3a", 0, 0, 0], ["Li", "3a", 0, 0, 0.4965], ["Sr", "3a", 0, 0, 0.2136], ["Pb", "3a", 0, 0, 0.7105], ["Cl", "9b", 0.0059, 0.5966, 0.7574], ["Cl", "9b", 0.0086, 0.4081, 0.2587]], "relaxed_in": "r²SCAN+rVV10", "starting_structure": "a calculated one from the Alexandria database"}, "ground_state": {"method": "r²SCAN+rVV10", "program": "dft", "energy_above_hull_meV_per_atom": 47, "magnetic_order": "none"}, "notes_on_the_results": {"notes": ["Every transition is moved up by 0.64 eV, which makes the least direct gap 4.89 eV, as in HSE06. That is also its band gap.", "The transition across r²SCAN+rVV10's least direct gap, at the zone-boundary point k = (0, 0, 1.5), is allowed: its Kane energy 2|p|²/m is 1.06 eV, as a mean over polarisations (0.00 across c and 3.2 along c).", "Some polarisation reaches 1 per μm at 4.89 eV, and at 5.26 eV all of them do, a spread of 0.37 eV. By axis, it is first reached at 5.26 eV across c and 4.89 eV along c.", "Up to 12 eV, the mean ε₂, smoothed by 0.1 eV, has peaks of 1.8 at 5.6 eV, 5.9 at 6.3 eV, 4.2 at 7.0 eV and 4.6 at 10.3 eV.", "Spin–orbit coupling, which is left out, narrows the least direct gap by 0.50 eV, and may move the onsets by as much."]}, "run_times": {"this_property": ["HSE06 single point with band energies (10 atoms, 3×3×3 k-mesh, bands at 4 k-points): 19 s on 16 vCPUs (Intel Xeon).", "r²SCAN+rVV10 single point with independent-particle optics (10 atoms, 4×4×4 k-mesh, 86 bands, k·p interpolation between the k-points): 50 s on 4 vCPUs (Intel Xeon).", "r²SCAN+rVV10 single point with independent-particle optics (10 atoms, 4×4×4 k-mesh, 1 k-point for the optics, 28 empty bands): 35 s on 4 vCPUs (Intel Xeon).", "Together these used 11 vCPU-minutes."]}}